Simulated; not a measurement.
{"formula": "Lu2GeO5", "space_group": "P2_1/c", "property": "relaxed structure and formation energy", "method": {"name": "r²SCAN", "program": "dft", "known_error": "On oxides and halides in our tests, it missed measured formation enthalpies by 0.07 eV per atom and volumes by 1% on average. Its competing phases and elements may have used any of our builds. Put on one zero, their energies agreed within 0.13 meV per atom in nine of ten, but about one magnetic run in fifty ended in another state."}, "notes": ["The hull is built from a list of measured and predicted phases of these elements, in the same method. Most of those were relaxed by a learned potential and then loosely by DFT, which in a few left the potential's cell as it was.", "A label such as Lu1 counts that element's sites, in the structure's order.", "The formation energy is relative to hcp Lu (ferromagnetic in r²SCAN, unlike the real metal; the moments lower that metal by about 25 meV per Lu atom), diamond Ge and O₂ molecules.", "The relaxed crystal is itself among the listed phases, one from the Materials Project.", "The gap in r²SCAN is typically 20 to 30% too narrow, by our tests."], "caution": "Some of these results are doubtful; see the notes after them.", "structure": {"cell": {"a": 9.167, "b": 6.793, "c": 6.652, "beta": 98.05}, "sites": [["Lu", "4e", 0.0324, 0.1193, 0.2262], ["Lu", "4e", 0.3478, 0.1433, 0.9744], ["Ge", "4e", 0.3002, 0.6039, -0.0203], ["O", "4e", 0.1073, 0.648, 0.969], ["O", "4e", 0.1049, 0.1196, 0.9115], ["O", "4e", 0.281, 0.0672, 0.2734], ["O", "4e", 0.3632, 0.0744, 0.6583], ["O", "4e", 0.404, 0.6835, 0.4853]], "relaxed_in": "r²SCAN", "before_relaxation": {"source": "a calculated one from the Open Quantum Materials Database", "space_group": "P2_1/c", "cell": {"a": 9.102, "b": 6.802, "c": 6.572, "beta": 100.55}, "sites": [["Lu", "4e", 0.0299, 0.1233, 0.2277], ["Lu", "4e", 0.3506, 0.1419, 0.9992], ["Ge", "4e", 0.3011, 0.6014, 0.0021], ["O", "4e", 0.1051, 0.6462, 0.9851], ["O", "4e", 0.1063, 0.1166, 0.9155], ["O", "4e", 0.2788, 0.0721, 0.2915], ["O", "4e", 0.3754, 0.0771, 0.683], ["O", "4e", 0.4008, 0.6842, 0.489]]}}, "values": {"formation_energy_eV_per_atom": -3.143, "energy_above_hull_meV_per_atom": 13, "cohesive_energy_eV_per_atom": 6.49, "band_gap_eV": 4.26, "gap_is_direct": true, "least_direct_gap_eV": 4.26, "density_g_per_cm3": 8.14, "volume_Å3_per_atom": 12.82, "magnetic_order": "none", "dimensions_of_bonding": 3, "is_polar": false, "nearest_neighbours_Å": {"Ge–O": 1.73, "Lu–O": 2.18}, "neighbours": {"Lu1": "7 O at 2.18 to 2.55 Å", "Lu2": "7 O at 2.18 to 2.41 Å", "Ge": "4 O at 1.73 to 1.79 Å [GeO₄, with angles of 93 to 124°]", "O1 and O3": "1 Ge at 1.78 to 1.79 Å and 3 Lu at 2.22 to 2.55 Å", "O2": "4 Lu (1 at 2.18, 2 at 2.21 and 1 at 2.28 Å)", "O4 and O5": "1 Ge at 1.73 to 1.74 Å and 2 Lu at 2.18 to 2.28 Å"}, "shortest_distances_of_other_pairs_Å": {"Lu–Ge": 3.16, "Lu–Lu": 3.38, "Ge–Ge": 3.87}, "lowest_mixture_of_other_formulas": [{"formula": "Lu2Ge2O7", "space_group": "Fd-3m", "share_of_atoms": 0.688, "formation_energy_eV_per_atom": -2.836, "structure_is_by_analogy": true}, {"formula": "Lu2O3", "space_group": "Ia-3", "share_of_atoms": 0.312, "formation_energy_eV_per_atom": -3.86, "structure_is_from": "the Materials Project"}], "energy_above_that_mixture_meV_per_atom": 13}, "notes_on_the_results": {"notes": ["DFT reaches this structure both by itself and after a learned potential has taken the relaxation's first steps. No distortion of lower symmetry was looked for, except any that an order of spins or orbitals brings, so the crystal may be unstable against one.", "Through its 7 O, Lu1 shares edges with 8 Lu and 1 Ge, and corners with 1 Lu and 2 Ge. Through its 7 O, Lu2 shares edges with 5 Lu and 1 Ge, and corners with 1 Lu and 4 Ge. Through its 4 O, Ge shares edges with 2 Lu, and corners with 6 Lu.", "The Lu₂Ge₂O₇ in the mixture lies 18 meV per atom below a measured form, which is in space group P4_12_12 (COD 1563634).", "Another structure of this formula, one from the Materials Project in space group Pnma, lies 5 meV per atom above the crystal, which counts as a tie, and its volume is about 3% smaller.", "No moments survive from a start with parallel spins.", "The band gap is direct, at Γ. The valence bands are as high at a point near k = (0, 0.38, 0), to within 0.01 eV. Here k is in the reciprocal axes of the conventional cell."]}, "run_times": {"relaxation_and_ground_state": ["The learned potential PET-MAD, first guess at the structure, which DFT may not use (32 atoms): 12 s on 4 vCPUs (AMD EPYC).", "r²SCAN single point, 3 runs (32 atoms): from 15 s (24 k-points, spin-polarised) to 21 s (96 k-points) on 16 vCPUs (AMD EPYC), summing to 51 s.", "r²SCAN relaxation, 2 runs (32 atoms, 6 steps): 17 s (18 k-points) and 21 s (24 k-points) on 16 vCPUs (AMD EPYC).", "r²SCAN single point with band energies, 3 runs (32 atoms, 24 k-points): from 12 s (bands at 18 k-points) to 26 s (bands at 79 k-points) on 16 vCPUs (AMD EPYC), summing to 58 s.", "Together these used 40 vCPU-minutes."]}}